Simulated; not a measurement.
{"formula": "Cs3LiTi7O16", "space_group": "P1", "property": "point defect", "of": {"defect": "Li vacancy"}, "method": {"name": "r²SCAN supercell at one k-point, searched from several starting structures in PBEsol, corrected for its size, and set against HSE06's band edges", "program": "VASP 6.6.1, with our DFT code for the band edges and the permittivity, and pydefect 0.10.1 for the correction", "known_error": "This sort of defect wasn't checked systematically, but donors' levels deeper than 0.1 eV were 0.4 eV from measured ones on average, and anion vacancies' 0.6 eV, and localised holes were up to 0.8 eV too deep; formation energies were 0.5 eV off for Schottky and Frenkel pairs, nearly all in halides, and a like calculation of neutral oxygen vacancies was 0.8 eV off."}, "notes": ["Charges from +3 to −1 were calculated, in a supercell of 81 atoms whose images lie 10.3 Å apart. There, at one mean-value k-point, away from Γ, VASP relaxed 14 defect structures with PBEsol, and then, with r²SCAN, the best at each charge that the defect held. A relaxation stops, often at its first step in the second functional, once it is predicted to gain under 4 meV more in the first or 8 meV in the second, and that gain is counted. One that runs out of steps may have up to 50 meV left. The size correction (after Kumagai and Oba) uses a static permittivity of 9 to 55 by axis.", "The remaining notes are on the crystal's structure and ground state.", "In a wide-gap oxide of Ti, V, Nb, Ta, Mo or W, the gap in r²SCAN is typically 0 to 15% below the measured edge of absorption, by our tests."], "caution": "Some of these results are doubtful; see the notes after them.", "structure": {"cell": {"a": 7.06, "b": 7.089, "c": 8.819, "alpha": 103.73, "beta": 89.93, "gamma": 114.7}, "sites": [["Cs", "1a", 0, 0, 0], ["Cs", "1a", 0.311, 0.6888, 1.0077], ["Cs", "1a", 0.6946, 0.318, 1.0157], ["Li", "1a", 0.0445, 0.6405, 0.3747], ["Ti", "1a", -0.0431, 0.3567, 0.6179], ["Ti", "1a", 0.2035, 0.0981, 0.6194], ["Ti", "1a", 0.285, 0.3971, 0.3735], ["Ti", "1a", 0.449, 0.8498, 0.6183], ["Ti", "1a", 0.5464, 0.145, 0.3906], ["Ti", "1a", 0.7107, 0.6037, 0.6191], ["Ti", "1a", 0.803, 0.8811, 0.3741], ["O", "1a", 0.0545, 0.1639, 0.4429], ["O", "1a", 0.1521, 0.4391, 0.2325], ["O", "1a", 0.0967, 0.272, 0.752], ["O", "1a", 0.2063, 0.5736, 0.5653], ["O", "1a", 0.3134, 0.9241, 0.4522], ["O", "1a", 0.3347, 1.0096, 0.7559], ["O", "1a", 0.3989, 0.2137, 0.2563], ["O", "1a", 0.4502, 0.3349, 0.5756], ["O", "1a", 0.5532, 0.6628, 0.4389], ["O", "1a", 0.6023, 0.7772, 0.7509], ["O", "1a", 0.6567, 0.9834, 0.2566], ["O", "1a", 0.6967, 0.0887, 0.5751], ["O", "1a", 0.7976, 0.4111, 0.4523], ["O", "1a", 0.8911, 0.7357, 0.233], ["O", "1a", 0.8667, 0.5418, 0.7556], ["O", "1a", 0.9388, 0.8413, 0.565]], "relaxed_in": "r²SCAN", "starting_structure": "a guess, made by putting other elements into another crystal's structure, and relaxing or resizing it with learned potentials"}, "values": {"host_band_gap_eV": 4.56, "stable_charges": [3, 0, -1], "further_charges_may_be_stable": true, "transition_levels": [{"charges": "+3/0", "above_valence_band_eV": 0.76, "below_conduction_band_eV": 3.8}, {"charges": "0/-1", "above_valence_band_eV": 1.01, "below_conduction_band_eV": 3.55, "kind": "hole localised at the defect"}], "formation_energy_with_fermi_level_at_valence_band_top_eV": {"+3": -0.24, "+2": 0.67, "+1": 1.77, "0": 2.05, "-1": 3.06}, "formation_energy_with_fermi_level_in_mid_gap_eV": 0.78, "growth_for_these_energies": {"favours_the_defect": "most", "chemical_potentials_from_elements_at_0_K_eV": {"Li": -3.42}, "in_equilibrium_with": ["O₂ gas at 1000 K and 1 bar", "solid TiO₂ from the Materials Project", "solid Cs₂Ti₄O₉ from the Materials Project"]}, "opposite_growth": {"chemical_potentials_from_elements_at_0_K_eV": {"Li": -1.24}, "in_equilibrium_with": ["solid Li₂TiO₃ from the Materials Project", "solid Cs₂Ti₂O₅ (structure by analogy)", "solid LiTiO₂ from the Materials Project"], "adds_to_formation_energy_eV": 2.18}, "unpaired_electrons": {"+3": 0, "0": 1, "-1": 0}, "capture_of_a_carrier": {"charge_before": 0, "captures": "electron", "zero_phonon_line_eV": 3.55, "relaxation_energy_eV": 1.29, "mean_phonon_energy_meV": 67, "huang_rhys_factor": 19.1, "classical_barrier_to_nonradiative_capture_eV": 0.99, "emission_peak_if_radiative_eV": 2.26, "emission_width_at_300_K_eV": 0.75}}, "ground_state": {"method": "r²SCAN", "program": "our DFT code", "energy_above_hull_meV_per_atom": 0, "magnetic_order": "none"}, "notes_on_the_results": {"notes": ["Aligned by the mean electrostatic potential, HSE06's valence-band top lies 0.68 eV below r²SCAN's, and its conduction-band bottom 0.56 eV above r²SCAN's, whose gap is 3.32 eV with the supercell's settings. Unless it is said below, a deep level stays put while those edges move, so its depth changes by that edge's shift.", "The level (+3/0) takes more than one electron at once (negative U), and there the charge +2 lies 0.15 eV higher and +1 lies 0.48 eV higher. At the level (0/−1) the hole is localised on a single O (one with 3 Cs and 1 Ti neighbours). Its energy is taken from the orbital that it empties, in the distorted cell with that orbital filled, since r²SCAN would spread it out, and moves with the valence-band top from r²SCAN to HSE06.", "At a charge of −1, its 6 nearest O (at first 2.05 to 2.28 Å away) move by up to 0.2 Å outwards. At a charge of +3, one O atom nearby moves 1.5 Å towards the site, and then has 2 O at 1.48 Å. At a charge of 0 the defect has the localised hole. 72% of its orbital is on one O, with 10% on another O and 7% on one Ti nearby. The first O's bond to Ti, of 1.70 Å, lengthens by 0.16 Å, and its 3 bonds to Cs, of 2.78 to 3.50 Å, lengthen by between 0.03 and 0.21 Å.", "At a charge of +1 it or the atoms near it can rearrange, but the best such structure that was found misses being stable by 0.48 eV where it comes nearest: its 6 nearest O (at first 2.05 to 2.28 Å away) move by up to 0.3 Å outwards and 0.5 Å inwards, and two O have formed a bond of 1.51 Å.", "At a charge of 0 the defect can capture an electron from the conduction-band bottom, which frees 3.55 eV. The atoms then move, by 2.8 amu^½ Å in mass-weighted distance, and give 1.29 eV to phonons, so the emission peaks at 2.26 eV. Of that relaxation, 0.35 eV is the correction for the cell's size, mostly for the ions' polarisation beyond it. The motion and its forces are only those within the cell. By the forces that set off that motion, the phonons' mean energy is 67 meV, and so the Huang–Rhys factor is 19. That makes the band 0.69 eV wide at half its height in the cold, and 0.75 eV at 300 K. The two states' parabolas cross 0.99 eV up, which is the classical barrier to capture without light. Any error in HSE06's gap passes into these energies. Stiff modes rule the phonons' mean energy, so the Huang–Rhys factor is a lower bound. The electron is taken from its band's edge, though by this method it first traps itself in this crystal, by 0.56 eV, which would lower the zero-phonon line by as much. In our tests in GaN, this method's emission peaks were 0.15 to 0.9 eV too low.", "With the Fermi level at the valence-band top, Ti on Li's site and a distant vacancy of Ti together cost 4.6 eV less, so there this vacancy may turn into such a pair. By this method a hole also traps itself in the perfect crystal, by 0.66 eV, so no more than the rest of its depth binds it to the defect.", "O₂ is taken as no richer than at 1000 K and 1 bar, and all else is at 0 K. With the Fermi level less than 0.08 eV above the valence-band top, or less than 1.50 eV below the conduction-band bottom, its energy is below zero, so it would form until it had pushed the Fermi level back.", "By this method, the last hole at a charge of +3 is bound hardly more deeply, if at all, than one that traps itself in the perfect crystal, which gains 0.66 eV with its self-interaction avoided. So it may belong or pass to the host, and that charge may not be stable. Only the nearest neighbours are listed, so longer bonds may be left out. In such a compound of Ti, HSE06's gap may be too wide as well as too narrow, and the levels' depths err with it. The edges' error also passes into the formation energies of charged states, and of those with a shallow or localised carrier.", "The remaining notes are on the crystal's structure and ground state.", "The crystal's relaxation moved far from the starting structure."]}, "run_times": {"this_property": ["Our DFT code, r²SCAN single point (27 atoms, 24 k-points): 28 s on 4 vCPUs (Intel Xeon).", "Our DFT code, HSE06 single point with band energies (27 atoms, 18 k-points, bands at 4 k-points): 3.1 min on 16 vCPUs (Intel Xeon).", "Our DFT code, r²SCAN single point with band energies (27 atoms, 48 k-points, bands at 4 k-points): 10 s on 16 vCPUs (AMD EPYC).", "Our DFT code, r²SCAN DFPT Γ-point phonons, permittivity and Born charges with their ground state (27 atoms, 24 k-points, further k-points of its own for the field's response): 76 s on 16 vCPUs (AMD EPYC).", "pydefect, finite-size charge corrections, 23 runs: 3 to 5 s each on 4 vCPUs (AMD EPYC), summing to 84 s.", "Its runs, timed or not, include those on the perfect crystal, and any on an element, but not those behind its hull of competing phases."]}}